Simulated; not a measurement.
{"film": "amorphous LaAlO₃", "guest": "Fe", "charge": "+2", "method": "Plane-wave PAW DFT in our DFT code, at Γ, in fixed periodic cells with one added atom of the guest. Many starts were proposed by a learned potential, and r²SCAN found every structure here, with a cutoff of 330 eV, coarse grids and a held total spin. Energies are single points at those structures, with a free spin and the program's search for lower electronic states, in r²SCAN, r²SCAN+rVV10 and PBEsol at 570 eV, and in HSE06 and DD-PBE0 at 510 eV. (The cutoffs are smooth, and the program's warnings quote their upper ends, 10% higher.) Another method may prefer another site, spin or path than r²SCAN's. DD-PBE0 is PBE0 with 1/ε∞ of exact exchange, here 0.29. A full shell with a wide gap was tested for a magnetic state only in r²SCAN. There is no spin–orbit coupling, and no thermal or zero-point term. A cell's highest filled and lowest empty Kohn–Sham levels are given where they lie at the guest, shifted for its images, which can put them outside the gap.", "cells": "The film is modelled by 6 periodic cells, with no surface, which were chosen from 8 for a low energy and a wide gap. First the learned potential PET-MAD-S 1.6 quenched them from the melt at a median rate of about 60 K/ps, with springs to keep hot anions from pairing. r²SCAN, in an earlier build of our DFT code, then aged each by keeping whichever of over 100 local disturbances lowered it, and r²SCAN+rVV10 relaxed it to zero stress. This record uses 2 of them.", "check_against_measurements": "This film and charge haven't been checked. In the method's main check, which it missed, singly charged ions' barriers in SiO₂ and As₂Se₃ were about a quarter too low. Six looser comparisons were from 56% too low to 31% too high, and four disputed or doubtful measurements were missed by factors of 2 to 9.", "known_errors": "Cells' barriers scatter by a median 21% of their mean. A missed chain leaves a barrier too high, and a missed site too low. Searched twice as hard from another seed, 11 barriers under 2.8 eV moved by a mean of 7% (37% at worst). Higher ones are usually too high: 11 moved by a mean of 12% (39% at worst), mostly downwards. The RPA, at r²SCAN's structures, differed from 113 full shells' barriers by a mean of 4%, and VASP's r²SCAN from 14 barriers by 1%. In cells four times as large, 9 barriers at charge +1 moved by a mean of 1.4%, and 3 other saddles weren't found again. Real films have rarer and deeper traps, and other defects, than a few small cells do.", "film_alone": {"atoms_in_a_cell": {"Al": 21, "La": 21, "O": 63}, "density_g_per_cm3": 4.99, "r²SCAN_permittivity_at_Γ_as_a_median_of_three_cells": {"static": 16.14, "optical": 3.48}, "gap_at_Γ_eV": {"r²SCAN": 4.15, "r²SCAN+rVV10": 4.06, "PBEsol": 3.61, "HSE06": 5.2, "DD-PBE0": 6.3}}, "definitions": "A cell's barrier is the highest top on the lowest chain of hops found that takes the guest from its lowest site to a site at least 10 Å away, and counts from the lowest site. The search, in r²SCAN, pulled the guest from the low sites in many directions, ran elastic bands between some of them, converged the saddles that mattered, and relaxed to both sides of each. The other methods were run only at the first site and r²SCAN's one or two highest tops, so they can miss their own highest. It's that atom's own barrier, with no field and no other defect. The charge is the whole cell's, and the barrier has no correction for its images. The film's strain energy is that of its atoms as they stand, with the guest taken away, over the untouched film. Its lasting change compares the last site with the first, each emptied and relaxed. Two of the film's atoms count as bonded up to 0.33 Å over their covalent radii's sum, unless both are Si, Ge, B or P and they share two or more N, O or C neighbours. A bond is listed as broken or made only if their distance also changes by over 0.5 Å, and a metal's contacts with metals, Si or Ge aren't listed.", "this_charge's_mean_energy_over_the_stablest_at_mid-gap_eV": {"r²SCAN": 0.0, "HSE06": 0.0}, "mean_barrier_eV": {"r²SCAN": 2.62, "r²SCAN+rVV10": 2.62, "PBEsol": 2.37, "HSE06": 2.67, "DD-PBE0": 2.72}, "methods_spread_percent_of_r²SCAN's": 13, "methods_agree_on_the_cells'_order": false, "rates": {"about": "log₁₀ of the rate a second of such a move, from each method's mean barrier, with an assumed prefactor of 10¹³ a second, no field, and the film and the charge unchanged. An error of 0.2 eV is 1.5 powers of ten at 400 °C.", "100 °C": {"r²SCAN": -22.4, "r²SCAN+rVV10": -22.4, "PBEsol": -19.0, "HSE06": -23.1, "DD-PBE0": -23.7, "r²SCAN's_slowest_and_fastest_cells": [-23.8, -20.9]}, "400 °C": {"r²SCAN": -6.6, "r²SCAN+rVV10": -6.6, "PBEsol": -4.7, "HSE06": -7.0, "DD-PBE0": -7.4, "r²SCAN's_slowest_and_fastest_cells": [-7.4, -5.8]}}, "by_cell": {"cell 1": {"search": "4 paths that a learned potential proposed, 201 pulls and 16 bands met 136 sites and 36 converged saddles, in 11,703 force calls, of which the last 3,954 gained little or nothing.", "barrier_eV": {"r²SCAN": 2.72, "r²SCAN+rVV10": 2.75, "PBEsol": 2.31, "HSE06": 2.75, "DD-PBE0": 2.81}, "r²SCAN": {"lowest_site": {"film's_bonds_changed": {"broken": {"Al–O": 1, "La–O": 7}, "made": {"La–O": 12}}, "neighbours_Å": "O 1.93, O 1.98, O 2.02, O 2.07", "guest's_Bader_charge_e": 1.35, "cell's_moment_μB": 4.0, "guest's_Hirshfeld_moment_μB": 3.54, "highest_filled_level": {"over_the_film's_valence_edge_eV": 1.45, "share_on_the_guest": 0.82}, "lowest_empty_level": {"over_the_film's_valence_edge_eV": 3.33, "share_on_the_guest": 0.79}, "film's_strain_energy_eV": 3.54, "atoms_within_3.6_Å_of_the_guest_xyz": "O 0.83 -0.65 1.62; O 0.24 -1.37 -1.41; O -0.01 1.90 0.69; O -1.98 0.28 -0.53; O -0.17 1.40 -2.65; La -1.23 -1.64 2.40; Al -0.59 -2.92 -1.14; Al 2.49 -1.19 1.73; La -1.32 2.83 -0.99; La -1.69 -0.38 -2.90; O -1.50 -3.03 0.40; Al -3.38 0.37 0.53; La 2.12 2.58 1.27"}, "highest_top": {"distance_from_the_lowest_site_Å": 9.7, "film's_bonds_changed_since_then": {"broken": {"La–O": 15}, "made": {"Al–O": 1, "La–O": 9}}, "neighbours_Å": "O 1.94, O 2.06, O 2.07, O 2.09, O 2.13, La 2.65", "guest's_Bader_charge_e": 1.39, "cell's_moment_μB": 4.0, "guest's_Hirshfeld_moment_μB": 3.49, "highest_filled_level": {"over_the_film's_valence_edge_eV": 1.24, "share_on_the_guest": 0.7}, "lowest_empty_level": {"over_the_film's_valence_edge_eV": 2.77, "share_on_the_guest": 0.78}, "film's_strain_energy_eV": 4.79, "atoms_within_3.6_Å_of_the_guest_xyz": "O -0.05 -1.79 0.74; O 0.26 1.99 -0.43; O -0.96 -0.27 -1.82; O -0.34 0.55 1.99; O 2.10 -0.04 -0.37; Al 1.87 1.57 -1.00; La -2.65 0.16 0.01; La 1.80 -0.51 2.26; Al -0.97 2.20 2.23; O -2.40 2.34 1.15; Al 0.85 -3.43 0.65"}, "hops": [{"top_eV": 2.52, "neighbours_at_the_top_Å": "O 1.85, O 1.94, O 2.04, O 2.25, O 2.30, La 2.86", "next_site_eV": 1.53, "neighbours_there_Å": "O 1.86, O 1.88, O 2.04, O 2.07, La 2.78", "guest_moves_Å": 2.6, "film's_largest_move_Å": 2.7}, {"top_eV": 2.11, "neighbours_at_the_top_Å": "O 1.84, O 1.86, O 1.96, O 2.31, La 2.75, La 2.85", "next_site_eV": 1.54, "neighbours_there_Å": "O 1.82, O 1.86, O 1.87", "guest_moves_Å": 3.8, "film's_largest_move_Å": 1.1, "lesser_sites_passed": 3}, {"top_eV": 1.72, "neighbours_at_the_top_Å": "O 1.82, O 1.87, O 1.99, La 2.82", "next_site_eV": 0.93, "neighbours_there_Å": "O 1.93, O 1.99, O 1.99, O 2.03, La 2.91", "guest_moves_Å": 1.3, "film's_largest_move_Å": 0.9, "lesser_sites_passed": 3}, {"top_eV": 1.4, "neighbours_at_the_top_Å": "O 1.84, O 1.87, O 1.94, La 2.82", "next_site_eV": 1.25, "neighbours_there_Å": "O 1.85, O 1.98, O 2.01, O 2.01, La 2.82, La 2.93", "guest_moves_Å": 1.7, "film's_largest_move_Å": 0.5}, {"top_eV": 2.72, "neighbours_at_the_top_Å": "O 1.94, O 2.06, O 2.07, O 2.09, O 2.13, La 2.65", "next_site_eV": 2.35, "neighbours_there_Å": "O 1.89, O 1.95, O 2.04, O 2.13", "guest_moves_Å": 2.3, "film's_largest_move_Å": 1.9, "lesser_sites_passed": 1}], "film's_bonds_changed_at_the_end": {"broken": {"La–O": 16}, "made": {"Al–O": 1, "La–O": 12}}, "lasting_change_in_the_film_eV": -0.44}}, "cell 2": {"search": "25 paths that a learned potential proposed, 431 pulls and 20 bands met 192 sites and 67 converged saddles, in 21,764 force calls, of which the last 3,783 gained little or nothing. It had gone on from a lower site that was found after it first ended.", "barrier_eV": {"r²SCAN": 2.51, "r²SCAN+rVV10": 2.49, "PBEsol": 2.42, "HSE06": 2.6, "DD-PBE0": 2.63}, "r²SCAN": {"lowest_site": {"film's_bonds_changed": {"broken": {"Al–O": 3, "La–O": 4}, "made": {"Al–O": 4, "La–O": 6}}, "neighbours_Å": "O 1.96, O 1.97, O 1.98, O 2.07", "guest's_Bader_charge_e": 1.37, "cell's_moment_μB": 4.0, "guest's_Hirshfeld_moment_μB": 3.53, "highest_filled_level": {"over_the_film's_valence_edge_eV": 2.2, "share_on_the_guest": 0.85}, "lowest_empty_level": {"over_the_film's_valence_edge_eV": 3.49, "share_on_the_guest": 0.64}, "film's_strain_energy_eV": 3.62, "atoms_within_3.6_Å_of_the_guest_xyz": "O -1.92 0.13 -0.35; O 1.60 -0.44 -1.06; O 0.19 -0.78 1.81; O 1.09 1.68 0.51; Al 2.83 -1.35 -0.22; Al 0.99 -2.30 2.08; Al 0.26 3.17 0.71; O -1.14 2.70 1.66; La -1.87 -0.17 -2.81; Al -3.14 -1.26 -0.14; La 1.81 2.10 -2.02; La -0.54 0.74 3.33; O -2.15 -2.49 -1.14; O 2.33 -2.52 0.96"}, "highest_top": {"distance_from_the_lowest_site_Å": 2.0, "film's_bonds_changed_since_then": {"broken": {"Al–O": 3, "La–O": 8}, "made": {"Al–O": 2, "La–O": 5}}, "neighbours_Å": "O 1.82, O 1.90, O 2.05", "guest's_Bader_charge_e": 1.29, "cell's_moment_μB": 4.0, "guest's_Hirshfeld_moment_μB": 3.51, "highest_filled_level": {"over_the_film's_valence_edge_eV": 0.7, "share_on_the_guest": 0.8}, "lowest_empty_level": {"over_the_film's_valence_edge_eV": 2.14, "share_on_the_guest": 0.74}, "film's_strain_energy_eV": 3.48, "atoms_within_3.6_Å_of_the_guest_xyz": "O 1.61 0.27 0.82; O -1.10 0.91 -1.24; O -1.66 -1.07 0.55; Al -1.99 -0.65 -1.25; O -0.83 -1.82 -1.78; Al -1.18 -1.33 2.29; O -0.14 -0.14 3.01; Al 2.85 0.93 -0.37; Al 2.72 -1.12 1.29; O 1.96 -2.58 0.73; La 0.87 1.92 2.67; O 2.50 1.13 -2.03"}, "hops": [{"top_eV": 2.51, "neighbours_at_the_top_Å": "O 1.82, O 1.90, O 2.05", "next_site_eV": 1.74, "neighbours_there_Å": "O 1.82, O 1.86, O 1.88", "guest_moves_Å": 4.3, "film's_largest_move_Å": 2.1, "lesser_sites_passed": 4}, {"top_eV": 2.31, "neighbours_at_the_top_Å": "O 1.82, O 1.86, O 1.87", "next_site_eV": 1.18, "neighbours_there_Å": "O 1.81, O 1.87, O 1.88", "guest_moves_Å": 0.1, "film's_largest_move_Å": 1.5}, {"top_eV": 1.77, "neighbours_at_the_top_Å": "O 1.82, O 1.94, O 2.01", "next_site_eV": 0.24, "neighbours_there_Å": "O 1.91, O 1.91, O 2.06, O 2.09", "guest_moves_Å": 3.6, "film's_largest_move_Å": 1.8, "lesser_sites_passed": 5}, {"top_eV": 1.91, "neighbours_at_the_top_Å": "O 1.76, O 1.93, O 1.94, La 2.96", "next_site_eV": 0.74, "neighbours_there_Å": "O 1.81, O 1.89, O 2.04, O 2.25", "guest_moves_Å": 5.1, "film's_largest_move_Å": 2.1, "lesser_sites_passed": 8}, {"top_eV": 1.85, "neighbours_at_the_top_Å": "O 1.76, O 1.91, O 2.01, O 2.49, La 2.97", "next_site_eV": 1.39, "neighbours_there_Å": "O 1.85, O 1.89, O 2.10, O 2.14, Al 2.50, La 2.85", "guest_moves_Å": 2.9, "film's_largest_move_Å": 0.9}, {"top_eV": 2.03, "top_is": "a site with next to no barrier beside it", "neighbours_at_the_top_Å": "O 1.79, O 1.92, O 2.29, O 2.29", "next_site_eV": 2.03, "neighbours_there_Å": "O 1.79, O 1.92, O 2.29, O 2.29", "guest_moves_Å": 1.4, "film's_largest_move_Å": 0.5}], "film's_bonds_changed_at_the_end": {"broken": {"Al–O": 4, "La–O": 7}, "made": {"Al–O": 4, "La–O": 8}}, "lasting_change_in_the_film_eV": -0.35}}}, "run_times": ["further relaxations at one charge, in r²SCAN at the searches' cutoff, in our DFT code, 2 runs (106 atoms): 186 to 203 s each on one H100.", "a stretch of the search for hops, in r²SCAN at the searches' cutoff, in our DFT code, 6 runs (106 atoms): 1,064 to 2,279 s each on one H100.", "searches for saddles and their ends with a learned potential, and not DFT, 6 runs (106 atoms): 286 to 465 s each on one shared H100.", "saddles from proposed paths, in r²SCAN at the searches' cutoff, in our DFT code, 3 runs (106 atoms): 223 to 701 s each on one H100.", "bands that could complete a lower chain, in r²SCAN at the searches' cutoff, in our DFT code, 2 runs (106 atoms): 76 to 141 s each on one H100.", "single points in r²SCAN, with the search for lower states, in our DFT code, 9 runs (105 to 106 atoms): 84 to 1,402 s each on 8 vCPUs (AMD EPYC 9755).", "single points in r²SCAN, then r²SCAN+rVV10, then PBEsol, with the search for lower states, in our DFT code, 5 runs (106 atoms): 371 to 875 s each on 8 vCPUs (AMD EPYC 9755).", "single points in HSE06, then DD-PBE0, with the search for lower states, in our DFT code, 5 runs (106 atoms): 38 to 94 s each on one H100.", "relaxations of the film with the guest taken out, in r²SCAN at the searches' cutoff, in our DFT code, 3 runs (105 atoms): 383 to 888 s each on 4 vCPUs (AMD EPYC 9755)."]}